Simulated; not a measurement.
{"formula": "C10H9BrN4OS", "space_group": "P-1", "property": "effective masses", "method": {"name": "r²SCAN+rVV10 without spin–orbit coupling or phonons, as the bare bands' conductivity masses, averaged over each edge's carriers at 300 K", "program": "The DFT code and BoltzTraP2 26.3.1"}, "notes": ["A carrier's mass is the harmonic mean over directions.", "The distance to the next band is the least at one k-point, among the states within 0.1 eV of the edge.", "A density-of-states mass gives the effective density of states at 300 K, and can lie under the conductivity mass where a band isn't parabolic.", "Values are capped at 50 mₑ. A heavier mass is only rough, and the interpolation's noise can make it far too light.", "Coordinates of k are in the reciprocal axes of the conventional cell.", "The remaining notes are on the crystal's structure and ground state.", "In a crystal of molecules, the gap in r²SCAN+rVV10 was typically 35 to 45% narrower than by G₀W₀ in our tests."], "values": {"electron_mass_mₑ": 9.3, "electron_masses_by_direction_mₑ": {"at 26° from the normal to the bc plane": 4.3, "at 7° from [11−1]": 14, "at 18° from b": "over 50"}, "electron_density_of_states_mass_mₑ": 7.4, "effective_density_of_conduction_states_at_300_K_per_cm3": 5e+20, "conduction_bottom_at": "zone-boundary point k = (0.5, 0, 0.5)", "distance_to_the_next_conduction_band_eV": 0.09, "hole_mass_mₑ": 14, "hole_masses_by_direction_mₑ": {"at 10° from a": 5.5, "at 12° from the normal to the ac plane": 31, "normal to the ab plane": "over 50"}, "hole_density_of_states_mass_mₑ": 9.8, "effective_density_of_valence_states_at_300_K_per_cm3": 7.6e+20, "valence_top_at": "Γ", "distance_to_the_next_valence_band_eV": 0.06}, "structure": {"cell": {"a": 6.732, "b": 6.957, "c": 12.339, "alpha": 82.98, "beta": 87.71, "gamma": 82.46}, "sites": [["C", "2i", 0.0614, 0.2292, 0.4798], ["C", "2i", 0.0857, 0.2449, 0.7506], ["C", "2i", 0.1628, 0.1595, 0.8543], ["C", "2i", 0.1937, 0.2847, 0.9322], ["C", "2i", 0.1969, 0.9543, 0.8828], ["C", "2i", 0.2221, 0.6758, 0.4291], ["C", "2i", 0.2531, 0.2058, 0.0352], ["C", "2i", 0.2561, 0.88, 0.9884], ["C", "2i", 0.2704, 0.1433, 0.4624], ["C", "2i", 0.2829, 0.004, 0.0641], ["H", "2i", 0.0489, 0.4034, 0.7362], ["H", "2i", 0.1214, 0.8971, 0.744], ["H", "2i", 0.1678, 0.4414, 0.9092], ["H", "2i", 0.2802, 0.7234, 0.0099], ["H", "2i", 0.3021, 0.1383, 0.3756], ["H", "2i", 0.2969, -0.0029, 0.5069], ["H", "2i", 0.3285, 0.9436, 0.1459], ["H", "2i", 0.3571, 0.5515, 0.5787], ["H", "2i", 0.373, 0.2299, 0.4954], ["O", "2i", 0.1711, 0.8263, 0.8139], ["N", "2i", 0.0277, 0.7658, 0.4182], ["N", "2i", 0.0587, 0.135, 0.676], ["N", "2i", 0.0632, 0.6851, 0.5949], ["N", "2i", 0.2351, 0.6287, 0.538], ["S", "2i", 0.3987, 0.6447, 0.331], ["Br", "2i", 0.2993, 0.3687, 0.1422]], "relaxed_in": "r²SCAN+rVV10", "starting_structure": "a measured one from the Crystallography Open Database"}, "ground_state": {"method": "r²SCAN+rVV10", "program": "dft", "energy_above_hull_meV_per_atom": 306, "magnetic_order": "none"}, "notes_on_the_results": {"notes": ["Electrons, whose edge lies at the zone-boundary point k = (0.5, 0, 0.5): 4.26 mₑ at 26° from the normal to the bc plane, 14.0 at 7° from [11−1] and 56 at 18° from b, with a harmonic mean of 9.25. Their density-of-states mass, with all bands and valleys, is 7.39 mₑ. At the edge's own wavevector, the next band lies 0.26 eV higher. Among the states within 0.1 eV of the edge, that vertical distance falls to about 0.09 eV.", "Holes, whose edge lies at Γ: 5.52 mₑ at 10° from a, 30.6 at 12° from the normal to the ac plane and 260 normal to the ab plane, with a harmonic mean of 13.8. Their density-of-states mass, with all bands and valleys, is 9.76 mₑ. At the edge's own wavevector, the next band lies 0.34 eV lower. Among the states within 0.1 eV of the edge, that vertical distance falls to about 0.06 eV.", "The remaining notes are on the crystal's structure and ground state.", "Its volume ends 5% smaller than in the measured structure from which it began. The calculation leaves out thermal and zero-point expansion."], "on_the_method": {"known_error": "We have no test on crystals of molecules or on bands as narrow as its electrons' and holes', whose masses depend strongly on the functional, and whose real carriers often hop as small polarons."}}, "run_times": {"this_property": ["r²SCAN+rVV10 single point with band energies, 6 runs (52 atoms, 18 k-points): from 8 s (bands at 1 k-point) to 44 s (bands at 320 k-points) on 16 vCPUs (AMD EPYC), summing to 2.7 min.", "BoltzTraP2, band interpolation and Boltzmann transport (52 atoms, 6 bands, 367 irreducible k-points): 4 s on 4 vCPUs (Intel Xeon).", "Together these used 43 vCPU-minutes."]}}